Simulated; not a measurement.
{"formula": "MnPtPaO6", "space_group": "C2/c", "property": "effective masses", "method": {"name": "r²SCAN without spin–orbit coupling or phonons, as the bare bands' conductivity masses, averaged over each edge's carriers at 300 K", "program": "The DFT code and BoltzTraP2 26.3.1", "known_error": "We have no test on magnets or on f bands, whose masses depend strongly on the functional."}, "notes": ["A carrier's mass is the harmonic mean over directions.", "The distance to the next band is the least at one k-point, among the states within 0.1 eV of the edge.", "The moments are held in their order, which a real crystal may have lost at 300 K. Another order, even of nearly the same energy, can halve or double a heavy mass.", "In reality an actinide's 5f bands are much changed by spin–orbit coupling and by correlation, which are left out, so the figures for any edge that is made of them are only a rough guide.", "The remaining notes are on the crystal's structure and ground state.", "Few compounds of Pa have been made, so a missing competing phase is likelier than usual.", "r²SCAN can choose the wrong magnetic order, or give one to a crystal that really has none."], "caution": "Some of these results are doubtful; see the notes after them.", "values": {"electron_mass_mₑ": 1.6, "electron_masses_by_direction_mₑ": {"at 12° from [10−1]": 0.84, "at 18° from [101]": 2.4, "along b": 4.0}, "electron_density_of_states_mass_mₑ": 2.3, "effective_density_of_conduction_states_at_300_K_per_cm3": 8.6e+19, "distance_to_the_next_conduction_band_of_its_spin_eV": 0.0, "hole_mass_mₑ": 1.6, "hole_masses_by_direction_mₑ": {"along b": 1.2, "at 11° from c": 1.4, "at 11° from the normal to the bc plane": 3.1}, "hole_density_of_states_mass_mₑ": 1.7, "effective_density_of_valence_states_at_300_K_per_cm3": 5.6e+19, "distance_to_the_next_valence_band_of_its_spin_eV": 0.44}, "structure": {"cell": {"a": 5.126, "b": 9.395, "c": 8.942, "beta": 90.94}, "sites": [["Mn", "4a", 0, 0, 0], ["Pt", "4e", 0, 0.3491, 0.25], ["Pa", "4e", 0, 0.6764, 0.25], ["O", "8f", 0.1525, 0.1876, 0.3728], ["O", "8f", 0.1758, 0.1462, 0.8789], ["O", "8f", 0.1839, 0.499, 0.3775]], "relaxed_in": "r²SCAN", "starting_structure": "a calculated one from the Alexandria database"}, "ground_state": {"method": "r²SCAN", "program": "dft", "energy_above_hull_meV_per_atom": 189, "magnetic_order": "antiferromagnetic"}, "notes_on_the_results": {"notes": ["The gap of these bands, 0.52 eV, is well under HSE06's, 1.94, but HSE06 can overstate the gaps of such compounds, so either may be the nearer.", "The real crystal may be a metal, without these band edges.", "The magnetic cell is twice as large as the crystal's primitive cell. That folds the bands, so the next band can be the same one, brought from another wavevector.", "The remaining notes are on the crystal's structure and ground state.", "The crystal's relaxation began in space group P-31c with 18 atoms in the primitive cell, and didn't keep that symmetry.", "Against the structure on which the magnetic orders were first compared, the lowest one's relaxation strains the crystal by up to 3.2% and shifts atoms by up to 0.19 Å.", "The ground state's band edges weren't searched for again with spin–orbit coupling, so its gap with that may be too wide.", "Without a U, the gap in r²SCAN of a compound with moments on an open d shell can be several times too narrow."]}, "run_times": {"this_property": ["r²SCAN single point with band energies, 6 runs (36 atoms, 384 k-points, spin-polarised): from 81 s (bands at 21 k-points) to 10 min (bands at 279 k-points) on 16 vCPUs, summing to 29 min.", "BoltzTraP2, band interpolation and Boltzmann transport (36 atoms, 8 bands, 562 irreducible k-points): 16 s on 4 vCPUs (AMD EPYC).", "Together these used 7.8 vCPU-hours."]}}